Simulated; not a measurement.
{"formula": "PdSe2", "space_group": "Pbca", "property": "the optical frequencies, with the atoms that move in each", "method": {"name": "lattice dynamics at Γ, starting from the crystal as relaxed in AM05", "program": "VASP 6.6.1", "run_in": "AM05", "as_run": ["VASP calculated the vibrations at Γ from displacements in AM05, for the relaxed crystal."], "in_general": "The harmonic frequencies at the zone centre of the primitive cell are calculated in the ground state's own method and magnetic order, for a metal or an insulator. They leave out the longitudinal shift, anharmonicity and the rest of the zone, so they can't show that a crystal is stable. Against 15 or more crystals' measurements, r²SCAN's and HSE06's highest frequency was typically 2 or 3% off, more if soft. Our DFT code gives the force constants, or VASP the forces on displaced atoms, from which our own scripts take them. The scripts impose the crystal's symmetry and the acoustic sum rule, and find the modes."}, "notes": ["VASP calculated the vibrations at Γ from displacements in AM05, for the relaxed crystal."], "caution": "Some of these results are doubtful; see the notes after them.", "values": {"lowest_optical_vibration_at_Γ_in_cm⁻¹": 17, "highest_vibration_at_Γ_without_the_longitudinal_shift_in_cm⁻¹": 262}, "structure": {"cell": {"a": 5.72, "b": 5.861, "c": 8.058}, "sites": [["Pd", "4a", 0, 0, 0], ["Se", "8c", 0.1125, 0.1201, 0.41]], "relaxed_in": "AM05", "starting_structure": "a measured one from the Crystallography Open Database"}, "notes_on_the_results": {"notes": ["Optical vibrations at Γ in cm⁻¹, each with the element that has the largest share of its kinetic energy: 17 (58% Se), 18 (60% Pd), 22 (59% Se), 69 (87% Pd), 73 (94% Pd), 95 (92% Se), 95 (97% Se), 118 (67% Se), 118 (61% Pd), 120 (65% Se), 125 (56% Se), 130 (55% Se), 131 (56% Se), 143 (100% Se), 144 (100% Se), 144 (100% Se), 148 (100% Se), 203 (100% Se), 204 (100% Se), 214 (64% Pd), 214 (64% Pd), 223 (100% Se), 225 (100% Se), 226 (65% Pd), 226 (65% Pd), 250 (57% Pd), 251 (100% Se), 252 (56% Pd), 252 (100% Se), 257 (55% Pd), 257 (55% Pd), 262 (100% Se), 262 (100% Se). In a polar crystal these are the transverse frequencies.", "The lowest frequency is too near zero to tell whether the crystal would distort, since for such a vibration a real one under 20 cm⁻¹ can't be told from an imaginary one.", "Each element's frequency in cm⁻¹, if one of its atoms moved in every primitive cell, all in step, with the other atoms held, as a root mean square over sites and directions: Pd 163 and Se 181. The root mean square of all the frequencies at Γ, with the three acoustic ones as zero, is 175 cm⁻¹."], "on_the_method": {"caveats": ["The lowest frequency is too near zero to tell whether the crystal would distort, since for such a vibration a real one under 20 cm⁻¹ can't be told from an imaginary one."]}}, "run_times": {"this_calculation": ["VASP, AM05 forces in one displaced cell for Γ phonons, 18 runs (12 atoms): from 2.3 min (150 k-points) to 24 min (576 k-points) on 16 vCPUs, summing to 2.9 h."]}}